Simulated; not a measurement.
{"formula": "HfBi2", "space_group": "I4/mcm", "property": "electric field gradients and quadrupole couplings", "method": {"name": "r²SCAN+rVV10", "program": "dft", "known_error": "In our tests on 74 crystals, 83 quadrupole couplings of various elements lay typically 10% from the measured ones, and within 25% four times in five, though small ones can be far off."}, "notes": ["The gradients are for atoms at rest. Vzz is the tensor's principal value of largest size. A coupling is the size of eQVzz/h, for the isotope's tabulated quadrupole moment Q (Stone, IAEA, INDC(NDS)-0833, 2021, and for Bi arXiv:2503.19488). The gradients are calculated with harder PAW data than usual, which can change the gradients at elements other than Bi by about a tenth.", "Spin–orbit coupling is left out, which can move the gradients at and beside Hf and Bi. In our tests it moved some heavy elements' by next to nothing, and Bi's in Bi₂Se₃ by over half."], "caution": "Some of these results are doubtful; see the notes after them.", "structure": {"cell": {"a": 7.098, "c": 6.162}, "sites": [["Hf", "4a", 0, 0, 0.25], ["Bi", "8h", 0.1523, 0.6523, 0]], "relaxed_in": "r²SCAN+rVV10", "starting_structure": "a calculated one from the Open Quantum Materials Database"}, "values": {"sites": {"Hf": {"Vzz_1e21_V_per_m2": -12.9, "asymmetry": 0.0, "isotope": "177Hf", "quadrupole_coupling_size_MHz": 1052, "highest_NQR_line_MHz": 225}, "Bi": {"Vzz_1e21_V_per_m2": -43.9, "asymmetry": 0.76, "Vzz_axis": "at right angles to c", "isotope": "209Bi", "quadrupole_coupling_size_MHz": 448, "highest_NQR_line_MHz": 71.1}}}, "ground_state": {"method": "r²SCAN+rVV10", "program": "dft", "energy_above_hull_meV_per_atom": 0, "magnetic_order": "none"}, "notes_on_the_results": {"notes": ["By Löwdin's projections, Bi's p orbital along the axis of Vzz holds 1.24 electrons, and the two across it 1.06 each on average. These counts move charge from anions to cations, so they compare only between sites with like neighbours, and to about 0.03 electron. In our tests an imbalance of under 0.2 electron followed the gradient poorly.", "At Hf, a coarser mesh of k-points may change the gradient by up to a quarter, or by 0.04 × 10²¹ V/m² where it is small.", "The remaining notes are on the crystal's structure and ground state.", "Spin–orbit coupling takes the ground state's density of states at the Fermi level from 0.25 to 0.44 per eV per atom."]}, "run_times": {"this_property": ["r²SCAN+rVV10 single point with electric field gradients (6 atoms, 14×14×14 k-mesh, 800 eV cutoff): 31 s on 16 vCPUs (AMD EPYC).", "r²SCAN+rVV10 single point with electric field gradients (6 atoms, 11×11×11 k-mesh, 800 eV cutoff): 67 s on 4 vCPUs (AMD EPYC).", "r²SCAN+rVV10 single point (6 atoms, 576 k-points): 21 s on 4 vCPUs (AMD EPYC).", "Together these used 14 vCPU-minutes."]}}